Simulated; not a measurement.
{"formula": "ScPSe4", "space_group": "P-1", "property": "Seebeck coefficient against doping and temperature", "of": {"carriers": "electrons"}, "method": {"name": "Boltzmann equation at a constant relaxation time, on r²SCAN's bands with spin–orbit coupling and without rVV10", "program": "The DFT code and BoltzTraP2 26.3.1", "known_error": "In our only tests with gaps over 1 eV in r²SCAN, on three oxides and TiCoSb, whose gaps reach 2.2 eV, it fell short of all 14 measured coefficients, typically by a third."}, "notes": ["BoltzTraP2 interpolated the bands from 415 k-points that symmetry leaves distinct, and misses further points near the edges by about 1 meV.", "Each mass is that of one parabolic band with as many electrons and the same conductivity or Seebeck coefficient. Those are of the electrons alone, and count the undoped crystal's own among them.", "The values without an axis are for grains of all orientations side by side. In so low a symmetry the axes are the conductivity's principal ones, which are found anew at each doping and temperature.", "While one sign of carrier conducts, the coefficient depends on how the relaxation time changes with energy, and not on its length. The second set of values has scattering in proportion to the density of states, which in doped crystals missed measurements by more, nearly always falling short, and sometimes had the wrong sign.", "The highest power factor is sought among the dopings of 10¹⁷ to 10²¹ per cm³ that give the coefficient the carriers' own sign, and leave the Fermi level within 0.5 eV of the gap.", "Doping only moves the Fermi level in the static crystal's bands, which is crude at 10²¹ per cm³. Phonon drag and polarons are left out, and whether the crystal can be so doped or so heated isn't calculated.", "The remaining notes are on the crystal's structure and ground state.", "The gap in r²SCAN+rVV10 is typically 20 to 30% too narrow, by our tests."], "caution": "Some of these results are doubtful; see the notes after them.", "values": {"net_doping_per_cm3": [1e+18, 1e+19, 1e+20, 1e+21], "seebeck_coefficient_microvolt_per_K": {"300 K": [-538, -341, -153, -30], "600 K": [-614, -416, -222, -62], "900 K": [-627, -461, -265, -91]}, "seebeck_coefficient_with_scattering_by_density_of_states_microvolt_per_K": {"300 K": [-494, -299, -120, -12], "600 K": [-576, -378, -186, -30], "900 K": [-606, -422, -226, -52]}, "seebeck_coefficient_by_axis_microvolt_per_K": {"best conducting": {"300 K": [-538, -340, -152, -35], "600 K": [-617, -419, -226, -71], "900 K": [-638, -468, -273, -101]}, "second": {"300 K": [-541, -344, -156, -24], "600 K": [-615, -416, -220, -52], "900 K": [-628, -455, -258, -80]}, "third": {"300 K": [-522, -325, -140, -8], "600 K": [-592, -394, -198, -32], "900 K": [-524, -432, -236, -62]}}, "conductivity_over_relaxation_time_1e18_per_ohm_m_s": {"300 K": [0.033, 0.33, 3.1, 21], "600 K": [0.028, 0.28, 2.7, 20], "900 K": [0.026, 0.25, 2.4, 18]}, "conductivity_over_relaxation_time_by_axis_1e18_per_ohm_m_s": {"best conducting": {"300 K": [0.05, 0.5, 4.7, 35], "600 K": [0.043, 0.43, 4.2, 33], "900 K": [0.041, 0.39, 3.8, 32]}, "second": {"300 K": [0.042, 0.41, 4.0, 25], "600 K": [0.037, 0.37, 3.5, 24], "900 K": [0.033, 0.31, 3.0, 22]}, "third": {"300 K": [0.0067, 0.066, 0.58, 2.3], "600 K": [0.005, 0.05, 0.46, 2.2], "900 K": [0.0043, 0.038, 0.36, 2.0]}}, "undoped_seebeck_coefficient_microvolt_per_K": {"600 K": -256, "900 K": -205}, "undoped_seebeck_coefficient_with_scattering_by_density_of_states_microvolt_per_K": {"600 K": -666, "900 K": -482}, "undoped_seebeck_coefficient_by_axis_microvolt_per_K": {"best conducting": {"600 K": 1, "900 K": -60}, "second": {"600 K": -897, "900 K": -608}, "third": {"600 K": 338, "900 K": 281}}, "undoped_conductivity_over_relaxation_time_1e18_per_ohm_m_s": {"600 K": 9.4e-05, "900 K": 0.0071}, "undoped_conductivity_over_relaxation_time_by_axis_1e18_per_ohm_m_s": {"best conducting": {"600 K": 0.00016, "900 K": 0.012}, "second": {"600 K": 9.2e-05, "900 K": 0.0069}, "third": {"600 K": 3.1e-05, "900 K": 0.0022}}, "undoped_carriers_of_each_sign_per_cm3": {"600 K": 2100000000000000.0, "900 K": 1.8e+17}, "fermi_level_above_the_conduction_band_bottom_eV": {"300 K": [-0.1, -0.04, 0.04, 0.23], "600 K": [-0.25, -0.13, 0.0, 0.23], "900 K": [-0.43, -0.25, -0.06, 0.21]}, "conductivity_mass_in_electron_masses": {"300 K": [0.86, 0.87, 0.91, 1.4], "600 K": [1.0, 1.0, 1.0, 1.4], "900 K": [1.1, 1.1, 1.2, 1.5]}, "seebeck_mass_in_electron_masses": {"300 K": [1.4, 1.4, 1.4, 0.99], "600 K": [1.3, 1.3, 1.2, 1.1], "900 K": [1.2, 1.2, 1.2, 1.1]}, "highest_power_factor_over_relaxation_time_1e10_W_per_m_K2_s": {"300 K": 7.3, "600 K": 15, "900 K": 21}, "doping_at_that_power_factor_per_cm3": {"300 K": 1e+20, "600 K": 2e+20, "900 K": 3e+20}, "seebeck_coefficient_at_that_power_factor_microvolt_per_K": {"300 K": -156, "600 K": -167, "900 K": -172}, "gap_of_these_bands_eV": 1.2}, "structure": {"cell": {"a": 6.527, "b": 6.796, "c": 6.942, "alpha": 84.5, "beta": 88.75, "gamma": 80.76}, "sites": [["Sc", "2i", 0.2047, 0.1929, 0.0652], ["P", "2i", 0.3113, 0.7704, 0.8079], ["Se", "2i", 0.0732, 0.0416, 0.7411], ["Se", "2i", 0.1122, 0.54, 0.7774], ["Se", "2i", 0.4127, 0.2597, 0.3739], ["Se", "2i", 0.4082, 0.7809, 0.1107]], "relaxed_in": "r²SCAN+rVV10", "starting_structure": "a calculated one from the Alexandria database"}, "ground_state": {"method": "r²SCAN+rVV10", "program": "dft", "energy_above_hull_meV_per_atom": 0, "magnetic_order": "none"}, "notes_on_the_results": {"notes": ["The undoped crystal's own electrons and holes change the coefficient by 10 μV/K or more up to 10¹⁸ per cm³ at 900 K, and the second set's often at heavier doping and lower temperature too. Those values hang on the gap, and on giving electrons and holes the same relaxation time. r²SCAN usually makes a gap too narrow. HSE06 gives these bands a gap of 1.72 eV.", "The bands have a gap of 1.20 eV, against a gap of 1.21 eV without spin–orbit coupling.", "Within 0.3 eV of their bottom, the conduction bands have minima at a point near k = (0.05, 0.02, 0.22) (2 valleys). Here k is in the reciprocal axes of the conventional cell. Valleys with a barrier of under 15 meV between them count as one.", "The undoped values hang on the gap, and the coefficient above all on the assumption that electrons and holes have the same relaxation time. At 600 K they hold only for a perfect crystal, since a real one's defects can outnumber so few carriers. At 600 K the coefficient can be tens of μV/K off, since the sums count no state over 18 kT from the Fermi level. At 300 K the gap is too wide for the sums to give them."]}, "run_times": {"this_property": ["r²SCAN single point (12 atoms, 36 k-points): 10 s on 4 vCPUs (AMD EPYC).", "r²SCAN single point (12 atoms, 144 k-points): 12 s on 16 vCPUs (AMD EPYC).", "r²SCAN single point with band energies (12 atoms, 36 k-points, bands at 125 k-points): 16 s on 16 vCPUs (AMD EPYC).", "r²SCAN single point with band energies, 2 runs (12 atoms, 36 k-points): 13 s (bands at 30 k-points) and 27 s (bands at 31 k-points) on 4 vCPUs (AMD EPYC).", "r²SCAN+SOC single point with band energies, 4 runs (12 atoms, 36 k-points): from 56 s (bands at 74 k-points) to 2.0 min (bands at 128 k-points) on 16 vCPUs (Intel Xeon), summing to 5.1 min.", "BoltzTraP2, band interpolation and Boltzmann transport (12 atoms, 10 bands, 415 irreducible k-points): 6 s on 4 vCPUs (Intel Xeon).", "BoltzTraP2, band interpolation and search for valleys (12 atoms, 10 bands, 415 irreducible k-points): 4 s on 4 vCPUs (Intel Xeon).", "Together these used 93 vCPU-minutes."]}}